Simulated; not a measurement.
{"series": "recombinative desorption, as the site changes (reaction: I* + H* → HI(g); crystal: Si; face: (001)-2×1; cover of the other sites: H; site's atoms: Si and Ge)", "what_changes": "the site", "about": "These values are gathered from the members' own records, and the series may have further members that aren't given here. A pair of members is compared in the methods that have both. The methods disagree on it if two put it in opposite orders, each by more than any stated margin, and it's otherwise too close to tell if one is within that margin. Signs are counted likewise. A percentage is null where the mean size is within the margin. Agreement between methods doesn't show that they're right.", "quantities": [{"quantity": "the reaction energy, in eV", "methods_and_checks": [{"for": ["at facing atoms of two dimer rows (Si–I and Ge–H)"], "about": "Plane-wave PAW DFT on slabs in the DFT code, with no zero-point terms. A learned potential proposed the structures, r²SCAN+rVV10 converged them, and any other method is a single point on those. This sort of step missed our check against measurements. Against 6 measured barriers to the desorption of H₂ from Si, Ge and diamond, and of HCl and HBr from Ge, with zero-point terms added and the lowest of our mechanisms for each, r²SCAN+rVV10 was off by 0.33 eV on average (15% of their mean size), and too high in 4. On the same structures the error was 0.34 eV (15%) in HSE06-D3(BJ), 0.43 eV (19%) in rev-vdW-DF2, 0.49 eV (21%) in RPBE. Of 8 differences over 0.3 eV between those cases, r²SCAN+rVV10 had the right sign in 8, and was off by 0.63 eV (39%) on average. Most of the references rest on desorption peaks with an assumed prefactor, and are uncertain by about 15%. The largest misses, on diamond, are each for one mechanism. RPBE has no dispersion term, so can put a state that dispersion binds, as it does a large adsorbed molecule, far too high. The methods' agreement is therefore also counted without it."}, {"for": ["at the two atoms of one dimer (Si–I and Ge–H)"], "about": "Plane-wave PAW DFT on slabs in the DFT code, with no zero-point terms. A learned potential proposed the structures, r²SCAN+rVV10 converged them, and any other method is a single point on those. This sort of step missed our check against measurements. Against 6 measured barriers to the desorption of H₂ from Si, Ge and diamond, and of HCl and HBr from Ge, with zero-point terms added and the lowest of our mechanisms for each, r²SCAN+rVV10 was off by 0.33 eV on average (15% of their mean size), and too high in 4. On the same structures the error was 0.34 eV (15%) in HSE06-D3(BJ), 0.43 eV (19%) in rev-vdW-DF2, 0.49 eV (21%) in RPBE. Of 8 differences over 0.3 eV between those cases, r²SCAN+rVV10 had the right sign in 8, and was off by 0.63 eV (39%) on average. Most of the references rest on desorption peaks with an assumed prefactor, and are uncertain by about 15%. The largest misses, on diamond, are each for one mechanism. RPBE has no dispersion term, so can put a state that dispersion binds, as it does a large adsorbed molecule, far too high. The methods' agreement is therefore also counted without it. A value “on a cluster” is a hybrid's on the slab, corrected to the named method on a cluster that is cut from it, and so isn't independent of that hybrid's."}], "members": [{"member": "at facing atoms of two dimer rows (Si–I and Ge–H)", "note": "Its own record lists a doubt.", "r²SCAN+rVV10": 3.02, "HSE06-D3(BJ)": 3.14, "rev-vdW-DF2": 2.93, "RPBE": 2.49}, {"member": "at the two atoms of one dimer (Si–I and Ge–H)", "note": "Its own record lists a doubt.", "r²SCAN+rVV10": 2.81, "CCSD(T) on a cluster": 2.85, "HSE06-D3(BJ)": 2.89, "rev-vdW-DF2": 2.48, "RPBE": 2.08, "ωB97M-V": 2.91}], "agreement": {"margin": 0.03, "all methods but RPBE and CCSD(T) on a cluster": {"on_each_member's_sign": {"agree": 2, "disagree": 0}, "on_each_pair's_order": {"agree": 1, "disagree": 0}}, "all methods": {"on_each_member's_sign": {"agree": 2, "disagree": 0}, "on_each_pair's_order": {"agree": 1, "disagree": 0}}, "HSE06-D3(BJ) against r²SCAN+rVV10": {"on_each_member's_sign": {"agree": 2, "disagree": 0}, "on_each_pair's_order": {"agree": 1, "disagree": 0}, "mean_difference": 0.1, "mean_absolute_difference_as_percent_of_the_mean_size": 3.4, "mean_absolute_difference_in_changes_between_members_as_percent_of_their_mean_size": 19.0}, "rev-vdW-DF2 against r²SCAN+rVV10": {"on_each_member's_sign": {"agree": 2, "disagree": 0}, "on_each_pair's_order": {"agree": 1, "disagree": 0}, "mean_difference": -0.21, "mean_absolute_difference_as_percent_of_the_mean_size": 7.2, "mean_absolute_difference_in_changes_between_members_as_percent_of_their_mean_size": 114.3}, "RPBE against r²SCAN+rVV10": {"on_each_member's_sign": {"agree": 2, "disagree": 0}, "on_each_pair's_order": {"agree": 1, "disagree": 0}, "mean_difference": -0.63, "mean_absolute_difference_as_percent_of_the_mean_size": 21.6, "mean_absolute_difference_in_changes_between_members_as_percent_of_their_mean_size": 95.2}}}]}